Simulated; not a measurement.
{"formula": "La2Si2O7", "space_group": "P-1", "property": "a calculation that gave no result", "of": {"calculation": "a core-hole calculation", "settings": {"element": "La", "functional": "hse06"}}, "method": {"name": "a core-hole calculation in HSE06, for the crystal as relaxed in r²SCAN", "program": "dft"}, "notes": ["The remaining notes are on the crystal's structure and ground state.", "The gap in r²SCAN is typically 20 to 30% too narrow, by our tests."], "structure": {"cell": {"a": 6.82, "b": 6.875, "c": 12.517, "alpha": 82.84, "beta": 88.3, "gamma": 88.88}, "sites": [["La", "2i", 0.0809, 0.3337, 0.1558], ["La", "2i", 0.2377, 0.7152, 0.3517], ["La", "2i", 0.3226, 0.2631, 0.8615], ["La", "2i", 0.3692, 0.8671, 0.6394], ["Si", "2i", 0.1625, 0.8141, 0.0885], ["Si", "2i", 0.1634, 0.1942, 0.4118], ["Si", "2i", 0.2268, 0.3956, 0.6068], ["Si", "2i", 0.4302, 0.7844, 0.8962], ["O", "2i", 0.0037, 0.3266, 0.9517], ["O", "2i", 0.0182, 0.8663, 0.6546], ["O", "2i", 0.0608, 0.9817, 0.1499], ["O", "2i", 0.0766, 0.4155, 0.7086], ["O", "2i", 0.0926, 0.2832, 0.5242], ["O", "2i", 0.2937, 0.6384, 0.8385], ["O", "2i", 0.2974, 0.3521, 0.3363], ["O", "2i", 0.2995, 0.9035, 0.9827], ["O", "2i", 0.3035, 0.5971, 0.5423], ["O", "2i", 0.3085, 0.67, 0.1655], ["O", "2i", 0.3072, 0.0053, 0.447], ["O", "2i", 0.3804, 0.3151, 0.045], ["O", "2i", 0.4026, 0.2505, 0.6531], ["O", "2i", 0.4886, 0.9621, 0.8039]], "relaxed_in": "r²SCAN", "starting_structure": "a measured one from the Crystallography Open Database"}, "ground_state": {"method": "r²SCAN", "program": "dft", "energy_above_hull_meV_per_atom": 0, "magnetic_order": "none"}, "notes_on_the_results": {"notes": ["The electrons did not reach self-consistency."]}, "run_times": {"this_calculation": ["HSE06 single point (44 atoms, 8 k-points): 42 s on 16 vCPUs (AMD EPYC).", "r²SCAN DFPT permittivity and Born charges with their ground state (44 atoms, 16 k-points, further k-points of its own for the field's response): 4 s on one H100 GPU.", "pydefect, image-charge correction: 2 s on 4 vCPUs (Intel Xeon).", "HSE06 ΔSCF core-level binding energy from a ground state and a spin-polarised core-hole run, with its SCF unconverged (88 atoms, 4 k-points): 14 min on 32 vCPUs (AMD EPYC).", "Together these used 7.8 vCPU-hours and 4 s of an H100."]}}